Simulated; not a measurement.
{"molecule": "Pt(MeCp)Me2", "what": "The cross section and rate for the ionisation of dimethyl(methylcyclopentadienyl)platinum by electrons, with its polarisability, in the gas", "formula": "C8H13Pt", "ligands": {"MeCp": "methylcyclopentadienyl", "Me": "methyl"}, "about": "Each species is calculated as one molecule in vacuum, in its lowest form found. Molecules are chosen to fill series, and some have never been made.", "series": ["The ions of M(MeCp)Me2, in the gas", "The ions of Pt(MeCp)Meₙ, in the gas"], "method": {"structure": "The lowest form found of the neutral, a doublet, from starts that the learned potential OrbMol-v2 proposed. It was relaxed in ωB97X-D3(BJ), in PySCF.", "cross_section": "The binary-encounter-Bethe (BEB) model of Kim and Rudd (Phys. Rev. A 50, 3954), a formula with no fitted constant, on the binding and kinetic energies of Hartree–Fock orbitals from PySCF 2.15.1. Those are in def2-TZVP. The level with the largest share (91%) of the orbital that ωB97X-D3(BJ)'s ion lacks is moved to ωB97M-V's vertical ionisation energy, as is any that lies above that, and the others keep Hartree–Fock's energies, which are often too deep. The rates depend strongly on those levels, so they're rougher than the peak. It's the total over all the ions that a collision gives, but leaves out excitation followed by autoionisation. Orbitals of like energies are listed together. Atoms beyond Ne have that basis uncontracted, and SBKJC core potentials, after Huo and Kim (Chem. Phys. Lett. 319, 576). Ionisation from those cores is left out.", "on_G₀W₀'s_levels": "The same sum, on ωB97X-D3(BJ)'s orbitals in that basis, with their binding energies from PySCF's G₀W₀ (density-fitted, by analytic continuation), and with no level moved. Each estimates a band of the photoelectron spectrum, without spin–orbit coupling, though beyond about 20 eV a real band often breaks up into satellites. Levels that DFT puts deeper than 40 eV only keep DFT's energies, and are marked so. A level's make-up is Löwdin's, in the free atoms' orbitals. Each spin has levels of its own, which only roughly stand for the ion's multiplets.", "dipole_and_polarisability": "ωB97M-V without its VV10 term, in PySCF, with all electrons in x2c-TZVPPall and diffuse functions. The polarisability is the electronic part alone, from the dipole in small static fields."}, "checks_against_measurements": ["On 1 measured peak cross section of a transition metal's compound, BEB on Hartree–Fock's levels is off by 0.30 Å² (2.0%), but that is too few to judge. BEB on G₀W₀'s levels is off by 9.7%.", "The rates, and the cross sections away from the peak, aren't checked.", "On 23 measured first photoelectron bands of transition metals' compounds (mostly closed shells), G₀W₀ is off by a mean of 0.25 eV (2.6%) and at most 0.7 eV, which passes the limit of 5% that was set beforehand. Their deeper levels aren't checked.", "On 16 measured polarisabilities (of hydrides, halides, three metallocenes and OsO4), ωB97M-V is off by a mean of 0.31 Å³ (3.6%), which passes the limit of 6% that was set beforehand, as do its trends. It had no case like this one, so this counts as unchecked."], "vertical_ionisation_energy_eV": {"ωB97M-V": 6.98, "PBE0-D3(BJ)": 6.88, "r²SCAN-D4": 6.8, "B2GP-PLYP-D3(BJ)": 6.73}, "Hartree–Fock_orbitals_[binding_eV,kinetic_eV,electrons]": [[7.8, 41.2, 1, "moved to the ionisation energy"], [8.9, 30.7, 1], [9.1, 30.9, 1], [9.4, 40.0, 1], [9.8, 36.2, 2], [11.3, 56.9, 2], [11.7, 56.3, 2], [12.6, 51.6, 2], [13.0, 44.7, 2], [13.3, 44.8, 1], [13.7, 27.1, 2], [14.0, 33.3, 3], [14.5, 25.5, 1], [14.5, 36.2, 3], [15.0, 29.9, 3], [15.3, 33.6, 2], [15.4, 30.7, 1], [15.8, 33.9, 2], [16.0, 40.0, 1], [16.1, 29.2, 2], [16.3, 25.9, 1], [16.7, 27.1, 1], [19.1, 32.0, 2], [20.3, 32.9, 2], [20.8, 35.3, 2], [24.0, 34.6, 2], [24.6, 32.5, 2], [24.9, 38.8, 2], [26.8, 41.2, 2], [28.1, 38.2, 2], [32.6, 37.7, 2], [70.4, 64.1, 3], [72.2, 64.0, 3], [121.5, 49.1, 2], [305.8, 435.9, 16]], "BEB_cross_section_Å²": {"8 eV": 0.134, "10 eV": 0.642, "12 eV": 1.69, "15 eV": 3.9, "20 eV": 9.2, "30 eV": 17.0, "50 eV": 23.6, "70 eV": 25.0, "100 eV": 24.4, "200 eV": 19.5, "500 eV": 11.5, "1000 eV": 6.99}, "its_peak": {"eV": 75, "Å²": 25.1}, "BEB_rate_coefficient_for_Maxwellian_electrons_m³_per_s": {"kT = 2 eV": {"value": 9.8e-16, "with_the_methods'_highest_and_lowest_ionisation_energies": [9.8e-16, 1.1e-15]}, "kT = 3 eV": {"value": 6.2e-15, "with_the_methods'_highest_and_lowest_ionisation_energies": [6.2e-15, 6.5e-15]}, "kT = 5 eV": {"value": 3.6e-14, "with_the_methods'_highest_and_lowest_ionisation_energies": [3.6e-14, 3.6e-14]}, "kT = 10 eV": {"value": 1.8e-13, "with_the_methods'_highest_and_lowest_ionisation_energies": [1.8e-13, 1.8e-13]}}, "on_G₀W₀'s_levels": {"G₀W₀_levels_[binding_eV,kinetic_eV,electrons,make-up]": [[6.9, 48.8, 1, "62% C 2p, 30% Pt 5d"], [8.2, 45.0, 1, "44% Pt 5d, 40% C 2p"], [8.6, 43.4, 1, "42% C 2p, 39% Pt 5d"], [8.7, 33.1, 2, "92% C 2p"], [9.0, 57.1, 2, "77% Pt 5d"], [9.3, 57.2, 2, "76% Pt 5d"], [9.8, 41.8, 1, "57% C 2p, 35% Pt 5d"], [10.6, 46.7, 2, "48% Pt 5d, 44% C 2p"], [11.0, 46.2, 1, "45% C 2p, 42% Pt 5d"], [11.8, 44.9, 2, "48% C 2p, 42% Pt 5d"], [12.7, 27.5, 2, "58% C 2p, 39% H 1s"], [12.9, 33.1, 4, "62% C 2p, 29% H 1s"], [13.3, 36.9, 2, "81% C 2p"], [13.4, 30.2, 2, "64% C 2p, 29% H 1s"], [13.8, 28.0, 2, "62% C 2p, 26% H 1s"], [13.9, 32.7, 4, "62% C 2p, 22% H 1s"], [14.3, 35.1, 2, "64% C 2p, 26% H 1s"], [14.9, 29.8, 2, "63% C 2p, 30% H 1s"], [15.0, 26.0, 2, "78% C 2p"], [17.2, 33.6, 2, "59% C 2p, 21% H 1s"], [18.1, 32.5, 2, "52% C 2p, 24% H 1s"], [18.5, 36.0, 2, "51% C 2p, 24% C 2s"], [20.8, 35.7, 2, "52% C 2s, 40% H 1s"], [21.3, 33.1, 2, "52% C 2s, 39% H 1s"], [21.8, 39.8, 2, "46% C 2s, 29% C 2p"], [23.0, 42.1, 2, "55% C 2s, 30% C 2p"], [24.3, 39.0, 2, "57% C 2s, 24% C 2p"], [27.5, 38.3, 2, "63% C 2s, 25% C 2p"], [63.2, 64.6, 5, "99% Pt 5p", "DFT's"], [64.2, 64.4, 1, "98% Pt 5p", "DFT's"], [109.2, 50.3, 2, "96% Pt 5s", "DFT's"], [279.9, 435.5, 16, "99% C 1s", "DFT's"]], "BEB_cross_section_Å²": {"8 eV": 0.125, "10 eV": 1.05, "12 eV": 2.7, "15 eV": 6.14, "20 eV": 12.7, "30 eV": 21.7, "50 eV": 28.6, "70 eV": 29.8, "100 eV": 28.8, "200 eV": 22.6, "500 eV": 13.2, "1000 eV": 7.98}, "its_peak": {"eV": 70, "Å²": 29.8}, "BEB_rate_coefficient_for_Maxwellian_electrons_m³_per_s": {"kT = 2 eV": 1.5e-15, "kT = 3 eV": 9.2e-15, "kT = 5 eV": 5e-14, "kT = 10 eV": 2.3e-13}, "agreement": "Its first level, at 6.93 eV, is 1% below ωB97M-V's vertical ionisation energy without its spin–orbit shift. Its peak is 19% above that on Hartree–Fock's levels, and its rate at kT = 3 eV is 48% above theirs."}, "in_ωB97M-V": {"dipole_moment_D": 2.76, "mean_polarisability_Å³": 19.8}, "atoms_in_ωB97X-D3(BJ)_Å": "Pt 0.000 0.000 0.000; C -1.526 -1.561 -0.735; C -2.254 -0.572 0.008; C -3.045 -0.805 1.258; C -2.096 0.677 -0.678; C -1.306 0.456 -1.838; C -0.951 -0.936 -1.872; H -1.446 -2.615 -0.471; H -4.088 -1.066 1.011; H -3.061 0.096 1.888; H -2.619 -1.631 1.846; H -2.525 1.628 -0.364; H -1.010 1.209 -2.568; H -0.342 -1.420 -2.634; C 1.596 -1.052 0.729; H 1.657 -0.958 1.825; H 2.540 -0.665 0.311; H 1.510 -2.120 0.471; C 0.883 1.642 0.842; H 0.905 1.540 1.940; H 0.325 2.558 0.588; H 1.923 1.756 0.500", "run_times": ["ωB97X-D3(BJ) relaxations of a neutral species, with its vibrations, and its single points in four functionals and with spin–orbit coupling, and its ions at that structure, its Hartree–Fock orbitals and its dipole in small fields, in PySCF (22 atoms): 1,607 s on 16 vCPUs (AMD EPYC).", "ωB97X-D3(BJ) single points of a neutral and its cation, with the neutral's Hartree–Fock orbitals and G0W0 levels, in PySCF (22 atoms): 431 s on 16 vCPUs (Intel Xeon)."]}